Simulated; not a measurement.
{"formula": "CaTe2O5", "space_group": "P2_1/c", "property": "the electronic and static permittivities, Born charges and optical vibrations at Γ", "method": {"name": "the dielectric response, starting from the crystal as relaxed in revPBE+D3", "program": "our DFT code", "run_in": "revPBE+D3", "as_run": ["Our DFT code calculated the response to a field and the vibrations at Γ by perturbation theory in revPBE+D3, for the relaxed crystal. The k-mesh may be coarse for the vibrations. It wasn't refined further, since a small error in their forces would change the static permittivity by under 4%."], "by_quantity": ["birefringence: revPBE+D3, of the electrons alone, at long wavelengths; in size", "refractive index: revPBE+D3, of the electrons alone, at long wavelengths"], "in_general": "Perturbation theory gives the electronic permittivity and, except in most magnets, the Born charges. Where it can't take the ground state's functional, another stands in. Harmonic vibrations give the ions' part. Against measurements, r²SCAN's electronic permittivity was typically 5% off (HSE06's 2%), at worst 31% high or 66% low, and the top frequency 3%. Across 120 crystals, r²SCAN's static permittivity was typically 4% off below 20, and 21% above. Our DFT code gives the electrons' response and force constants. A repeat uses VASP. Our own scripts take slopes where runs give only forces or Berry phases, impose symmetry and sum rules, find the modes, and apply Gonze and Lee's formulas."}, "notes": ["Our DFT code calculated the response to a field and the vibrations at Γ by perturbation theory in revPBE+D3, for the relaxed crystal. The k-mesh may be coarse for the vibrations. It wasn't refined further, since a small error in their forces would change the static permittivity by under 4%."], "values": {"electronic_permittivity": 3.95, "static_permittivity": 14.0, "refractive_index": 1.988, "birefringence": 0.188, "lowest_optical_vibration_at_Γ_in_cm⁻¹": 56, "highest_vibration_at_Γ_without_the_longitudinal_shift_in_cm⁻¹": 763, "highest_vibration_at_Γ_with_the_longitudinal_shift_in_cm⁻¹": 764}, "structure": {"cell": {"a": 9.39, "b": 5.657, "c": 11.122, "beta": 115.64}, "sites": [["Ca", "4e", 0.0184, 0.2002, 0.14], ["Te", "4e", 0.2696, 0.6755, 0.227], ["Te", "4e", 0.3507, 0.1523, 0.4917], ["O", "4e", 0.1143, 0.6532, 0.5891], ["O", "4e", 0.1541, 0.4971, 0.2992], ["O", "4e", 0.1985, 0.5235, 0.8489], ["O", "4e", 0.2322, 0.1065, 0.607], ["O", "4e", 0.4803, 0.6103, 0.0945]], "relaxed_in": "revPBE+D3", "starting_structure": "a measured one from the Crystallography Open Database"}, "notes_on_the_results": {"notes": ["Electronic permittivity ε∞, with the ions held: 3.66 along b, and from 3.79 to 4.41 in the plane of a and c, with a mean of 3.95. Well below the gap and above the vibrations, the mean gives a refractive index of 1.988, and the birefringence is 0.188.", "Born charges in e, as means over directions, with their range over an element's sites: Ca +2.73, Te +3.55 to +3.63, O −2.23 to −1.80.", "Static permittivity, with the ions free and the cell held: 11.3 along b, and from 9.80 to 21.0 in the plane of a and c, with a mean of 14.0. Of the 10.1 that the ions add to the mean, 1.02 comes from the vibration at 67 cm⁻¹ (kinetic energy 68% Te and 25% O), 0.94 from that at 252 cm⁻¹ (62% Ca, 21% O and 16% Te) and 0.94 from that at 62 cm⁻¹ (79% Te and 19% O). The lowest vibration that adds 0.1 or more is at 58 cm⁻¹ (90% Te), and adds 0.39. The polar vibrations' mean frequency, weighted by what each adds and taken over inverse squares, is 109 cm⁻¹.", "Optical vibrations at Γ, without the longitudinal shift, run from 56 to 763 cm⁻¹, and number 93. The lowest one's kinetic energy is 83% Te and 11% O, and the highest one's 92% O. With the field that a long polar wave brings, the highest frequency in any direction is 764 cm⁻¹."]}, "run_times": {"this_calculation": ["Our DFT code, revPBE+D3 DFPT Γ-point phonons, permittivity and Born charges with their ground state (32 atoms, 24 k-points, further k-points of its own for the field's response): 2.1 min on 16 vCPUs (Intel Xeon)."]}}